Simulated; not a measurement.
{"pair": "Ni–Os", "atomic_numbers": [28, 76], "series": ["Short-range repulsion between Ni and another atom", "Short-range repulsion between Os and another atom"], "about": "The energy of two neutral atoms as they're pushed together, over that of the separate atoms in the same method. It sets how an ion scatters and slows in plasma etching, sputtering and implantation. Each value is that of the lowest electronic state found with the nuclei at rest. A real collision can be too fast to stay in that state, and can eject electrons, and in a solid the neighbours change the last few eV.", "method": "All-electron calculations in PySCF, spin-unrestricted, with scalar relativity (spin-free X2C), Gaussian nuclei, density fitting and no spin–orbit coupling. The basis is Dyall's uncontracted all-electron triple-zeta one, to which we added even-tempered diffuse functions, and d and f functions in its gaps. It has no counterpoise correction. Of the functionals, r²SCAN is the main one, and only ωB97M-V has a term for dispersion.", "search": "At each distance r²SCAN searched the spins and the numbers of filled σ, π, δ and φ orbitals, in the like double-zeta basis, with real orbitals and the symmetry C2v. It moved one electron at a time, tried the neighbouring distances' configurations and orbitals, and tried opposite spins on the two atoms. The other methods ranked up to twelve of its configurations within 2 eV of its lowest, in that basis. Its own lowest few and each of theirs were then run in the triple-zeta basis, where each method gives its lowest. They all start from r²SCAN's orbitals, so they can miss a state that it puts higher or lacks, as where Hartree–Fock would part the two spins further, or slide into another of the same symmetry. No solution's stability was tested, so one may be a saddle point, and too high. For each free atom, up to eight within 2 eV were run in every method. A d-block atom was also run from every high-spin filling of its s and d orbitals, and of their hybrids. Under about 100 eV, Hartree–Fock then made a like search of its own for the pair, and gives the lower of its two results. MP2 and CCSD(T) weren't run on that search's states.", "correlated_methods": "CCSD(T) is unrestricted MP2 in the triple-zeta basis, plus the difference between CCSD(T) and MP2 in the double-zeta one, without its highest empty orbitals. For the pair it's the lowest over the configurations that are lowest in r²SCAN, ωB97M-V or MP2. A run with an amplitude over 0.6 has broken down, and isn't counted, for the pair or for an atom. CCSD(T) also needs the same Hartree–Fock determinant in both bases. So under 100 eV it isn't given where a jump in the difference between their MP2 correlation energies suggests otherwise, as at about 0.2% of points. MP2 and CCSD(T) correlate the outer 18 of the 104 electrons, and are given only at distances where a gap still lies between those and the rest. In MP2 tests of four heavy pairs that freeze shallow shells, that raised the repulsion by up to 4% at 20 to 110 eV, and by up to 16% at a few eV.", "formulas": "ZBL, Kr–C and Molière aren't calculations of this pair. They're the general screened Coulomb formulas that simulators of sputtering and implantation use, with the last two on Firsov's screening length, as in SDTrimSP's manual (Mutzke et al., report IPP 2019-02).", "numerical_checks": "A sample of 89 pairs was searched again, about twice as widely. Atoms with open d shells are the hardest to search, and there is one such atom in 39 of those pairs, and two in 14. Of the sample's 1845 distances, the second search was over 0.05 eV lower at 5 (at worst by 0.08 eV, for Mg–La at 2.2 Å, or 4% of its energy of 2.11 eV), and the first at 4 (at worst by 0.12 eV, for Br–Zr at 2 Å, or 7.1% of its energy of -1.67 eV). At 24 test geometries of 12 pairs, a much finer grid, exact integrals on the same density, and dropping fewer nearly dependent functions each moved r²SCAN's repulsion by at most 0.004 eV, and at most 0.7%.", "lab_check": "This sort of pair hasn't been checked against measurements, which we have only for pairs of noble gases. Pairs of noble gases missed our check against 26 curves of 14 pairs, which were fitted to the scattering of fast beams between 1954 and 1974, and mostly come from one review (Leonas, Sov. Phys. Usp. 15, 266 (1973)). At the middles of those curves, from 0.4 to 78 eV, r²SCAN's closest approach is off by a mean 5.4% (the mark was 5%, the signed mean is +3.7% and the worst 13%), CCSD(T)'s by 5.4% and the ZBL formula's by 9.7%. In its changes between pairs, of a mean 0.61 Å, r²SCAN is off by 21% (the mark was a third), with the right sign in 219 of the 222 over 0.1 Å.", "doubts": ["All the methods lack spin–orbit coupling, which is strong in Os. In rough tests of six pairs with W, Pt, Pb or Bi (smeared r²SCAN without spin, in the double-zeta basis), it raised the repulsion by 8 to 48% at 2 to 5 eV, and moved it by up to 5% near 35 eV, and by at most 0.6% over 200 eV. So the last few eV are probably too low, and the free atom's spin needn't be the real one's.", "Some of these results are doubtful; see the notes after them."], "free_atoms_in_r²SCAN": {"Ni": {"spin": 2, "highest_filled_level_eV": -5.01}, "Os": {"spin": 4, "highest_filled_level_eV": -5.02}}, "energies_eV": [{"distance_Å": 0.35, "r²SCAN": 7547.8, "LDA": 7530.0, "PBE0": 7543.2, "ωB97M-V": 7547.2, "Hartree–Fock": 7552.2, "MP2": 7548.1, "CCSD(T)": 7548.9, "ZBL": 8327.3, "Kr–C": 7621.0, "Molière": 8593.8}, {"distance_Å": 0.4, "r²SCAN": 5090.7, "LDA": 5077.2, "PBE0": 5087.3, "ωB97M-V": 5090.5, "Hartree–Fock": 5092.8, "ZBL": 5752.2, "Kr–C": 5225.0, "Molière": 6161.2}, {"distance_Å": 0.45, "r²SCAN": 3557.1, "LDA": 3546.2, "PBE0": 3554.7, "ωB97M-V": 3557.5, "Hartree–Fock": 3559.3, "ZBL": 4085.3, "Kr–C": 3678.1, "Molière": 4512.3}, {"distance_Å": 0.5, "r²SCAN": 2552.7, "LDA": 2543.6, "PBE0": 2551.0, "ωB97M-V": 2553.5, "Hartree–Fock": 2555.6, "ZBL": 2967.5, "Kr–C": 2646.4, "Molière": 3356.8}, {"distance_Å": 0.6, "r²SCAN": 1359.5, "LDA": 1352.9, "PBE0": 1358.8, "ωB97M-V": 1361.2, "Hartree–Fock": 1363.4, "ZBL": 1650.1, "Kr–C": 1443.5, "Molière": 1920.5}, {"distance_Å": 0.7, "r²SCAN": 732.7, "LDA": 727.9, "PBE0": 732.3, "ωB97M-V": 734.1, "Hartree–Fock": 735.7, "ZBL": 967.1, "Kr–C": 830.3, "Molière": 1133.2}, {"distance_Å": 0.8, "r²SCAN": 410.0, "LDA": 406.4, "PBE0": 409.9, "ωB97M-V": 411.2, "Hartree–Fock": 413.0, "ZBL": 589.4, "Kr–C": 496.3, "Molière": 683.1}, {"distance_Å": 0.9, "r²SCAN": 237.6, "LDA": 234.5, "PBE0": 237.7, "ωB97M-V": 238.8, "Hartree–Fock": 241.4, "MP2": 239.5, "CCSD(T)": 239.8, "ZBL": 370.5, "Kr–C": 305.1, "Molière": 418.5}, {"distance_Å": 1.0, "r²SCAN": 140.5, "LDA": 137.5, "PBE0": 140.7, "ωB97M-V": 141.6, "Hartree–Fock": 145.3, "MP2": 141.6, "CCSD(T)": 142.4, "ZBL": 239.0, "Kr–C": 191.5, "Molière": 259.6}, {"distance_Å": 1.1, "r²SCAN": 83.51, "LDA": 80.55, "PBE0": 83.89, "ωB97M-V": 84.7, "Hartree–Fock": 89.57, "MP2": 83.87, "CCSD(T)": 85.25, "ZBL": 157.6, "Kr–C": 122.1, "Molière": 162.7}, {"distance_Å": 1.2, "r²SCAN": 49.5, "LDA": 46.57, "PBE0": 50.03, "ωB97M-V": 50.78, "Hartree–Fock": 56.71, "MP2": 49.15, "CCSD(T)": 51.1, "ZBL": 106.1, "Kr–C": 78.74, "Molière": 102.8}, {"distance_Å": 1.3, "r²SCAN": 29.05, "LDA": 26.14, "PBE0": 29.67, "ωB97M-V": 30.4, "Hartree–Fock": 37.16, "MP2": 28.16, "CCSD(T)": 30.48, "ZBL": 72.7, "Kr–C": 51.27, "Molière": 65.39}, {"distance_Å": 1.4, "r²SCAN": 16.68, "LDA": 13.83, "PBE0": 17.34, "ωB97M-V": 18.07, "Hartree–Fock": 25.3, "MP2": 15.54, "CCSD(T)": 17.95, "ZBL": 50.65, "Kr–C": 33.63, "Molière": 41.85}, {"distance_Å": 1.5, "r²SCAN": 8.775, "LDA": 6.385, "PBE0": 9.858, "ωB97M-V": 10.57, "Hartree–Fock": 17.59, "MP2": 7.917, "CCSD(T)": 10.34, "ZBL": 35.83, "Kr–C": 22.19, "Molière": 26.92}, {"distance_Å": 1.6, "r²SCAN": 3.853, "LDA": 1.697, "PBE0": 4.928, "ωB97M-V": 5.711, "Hartree–Fock": 11.8, "MP2": 4.554, "CCSD(T)": 5.557, "ZBL": 25.7, "Kr–C": 14.72, "Molière": 17.4}, {"distance_Å": 1.8, "r²SCAN": -0.987, "LDA": -2.981, "PBE0": -0.039, "ωB97M-V": 0.688, "Hartree–Fock": 5.213, "MP2": -0.715, "CCSD(T)": 0.4, "ZBL": 13.7, "Kr–C": 6.558, "Molière": 7.347}, {"distance_Å": 2.0, "r²SCAN": -2.496, "LDA": -4.343, "PBE0": -1.627, "ωB97M-V": -0.931, "Hartree–Fock": 2.226, "MP2": -0.694, "CCSD(T)": -1.38, "ZBL": 7.592, "Kr–C": 2.96, "Molière": 3.142}], "closest_approach": {"about": "The turning point of a head-on collision with that energy in the centre-of-mass frame, by interpolating each method's energies.", "values": [{"energy_eV": 1, "distance_Å": {"r²SCAN": 1.69, "LDA": 1.62, "PBE0": 1.735, "ωB97M-V": 1.778, "MP2": 1.677, "CCSD(T)": 1.762, "ZBL": 2.762, "Kr–C": 2.277, "Molière": 2.273}, "formulas'_errors_in_%_of_r²SCAN's_distance": {"ZBL": 63.4, "Kr–C": 34.7, "Molière": 34.5}, "of_the_methods_but_Hartree–Fock": {"spread_in_%_of_r²SCAN's_distance": 9.3, "against_ZBL": "all stop the atoms closer together"}}, {"energy_eV": 3, "distance_Å": {"r²SCAN": 1.624, "LDA": 1.567, "PBE0": 1.655, "ωB97M-V": 1.682, "Hartree–Fock": 1.931, "MP2": 1.633, "CCSD(T)": 1.675, "ZBL": 2.336, "Kr–C": 1.997, "Molière": 2.011}, "formulas'_errors_in_%_of_r²SCAN's_distance": {"ZBL": 43.9, "Kr–C": 23.0, "Molière": 23.9}, "of_the_methods_but_Hartree–Fock": {"spread_in_%_of_r²SCAN's_distance": 7.1, "against_ZBL": "all stop the atoms closer together"}}, {"energy_eV": 10, "distance_Å": {"r²SCAN": 1.481, "LDA": 1.445, "PBE0": 1.498, "ωB97M-V": 1.51, "Hartree–Fock": 1.641, "MP2": 1.464, "CCSD(T)": 1.506, "ZBL": 1.905, "Kr–C": 1.695, "Molière": 1.728}, "formulas'_errors_in_%_of_r²SCAN's_distance": {"ZBL": 28.6, "Kr–C": 14.5, "Molière": 16.7}, "of_the_methods_but_Hartree–Fock": {"spread_in_%_of_r²SCAN's_distance": 4.3, "against_ZBL": "all stop the atoms closer together"}}, {"energy_eV": 30, "distance_Å": {"r²SCAN": 1.294, "LDA": 1.277, "PBE0": 1.298, "ωB97M-V": 1.303, "Hartree–Fock": 1.355, "MP2": 1.289, "CCSD(T)": 1.303, "ZBL": 1.553, "Kr–C": 1.427, "Molière": 1.475}, "formulas'_errors_in_%_of_r²SCAN's_distance": {"ZBL": 20.0, "Kr–C": 10.3, "Molière": 14.0}, "of_the_methods_but_Hartree–Fock": {"spread_in_%_of_r²SCAN's_distance": 2.0, "against_ZBL": "all stop the atoms closer together"}}, {"energy_eV": 100, "distance_Å": {"r²SCAN": 1.065, "LDA": 1.06, "PBE0": 1.066, "ωB97M-V": 1.068, "Hartree–Fock": 1.077, "MP2": 1.067, "CCSD(T)": 1.069, "ZBL": 1.215, "Kr–C": 1.145, "Molière": 1.206}, "formulas'_errors_in_%_of_r²SCAN's_distance": {"ZBL": 14.1, "Kr–C": 7.5, "Molière": 13.2}, "of_the_methods_but_Hartree–Fock": {"spread_in_%_of_r²SCAN's_distance": 0.9, "against_ZBL": "all stop the atoms closer together"}}, {"energy_eV": 300, "distance_Å": {"r²SCAN": 0.857, "LDA": 0.855, "PBE0": 0.857, "ωB97M-V": 0.857, "Hartree–Fock": 0.859, "ZBL": 0.947, "Kr–C": 0.904, "Molière": 0.969}, "formulas'_errors_in_%_of_r²SCAN's_distance": {"ZBL": 10.6, "Kr–C": 5.5, "Molière": 13.2}, "of_the_methods_but_Hartree–Fock": {"spread_in_%_of_r²SCAN's_distance": 0.3, "against_ZBL": "all stop the atoms closer together"}}, {"energy_eV": 1000, "distance_Å": {"r²SCAN": 0.649, "LDA": 0.648, "PBE0": 0.649, "ωB97M-V": 0.649, "Hartree–Fock": 0.65, "ZBL": 0.693, "Kr–C": 0.665, "Molière": 0.724}, "formulas'_errors_in_%_of_r²SCAN's_distance": {"ZBL": 6.8, "Kr–C": 2.5, "Molière": 11.6}, "of_the_methods_but_Hartree–Fock": {"spread_in_%_of_r²SCAN's_distance": 0.2, "against_ZBL": "all stop the atoms closer together"}}, {"energy_eV": 3000, "distance_Å": {"r²SCAN": 0.4754, "LDA": 0.4749, "PBE0": 0.4753, "ωB97M-V": 0.4754, "Hartree–Fock": 0.4755, "ZBL": 0.4982, "Kr–C": 0.4806, "Molière": 0.52}, "formulas'_errors_in_%_of_r²SCAN's_distance": {"ZBL": 4.8, "Kr–C": 1.1, "Molière": 9.3}, "of_the_methods_but_Hartree–Fock": {"spread_in_%_of_r²SCAN's_distance": 0.1, "against_ZBL": "all stop the atoms closer together"}}]}, "momentum_transfer_cross_section": {"about": "The classical scattering integral of 1 − cos θ over the impact area, at that energy in the centre-of-mass frame, by our own quadrature. A calculated curve counts only where it's positive, so the pair's attraction is left out. The nuclear stopping is the energy that the moving atom loses to one at rest, integrated over the impact area, and so is that area times half its loss in a head-on collision. It's for the elements' mean masses, and leaves out electronic stopping.", "values": [{"energy_eV": 100, "area_Å²": {"r²SCAN": 4.05, "LDA": 4.0, "PBE0": 4.06, "ωB97M-V": 4.07, "MP2": 4.05, "CCSD(T)": 4.08, "ZBL": 5.37, "Kr–C": 4.71, "Molière": 5.15}, "formulas'_errors_in_%_of_r²SCAN's_area": {"ZBL": 32.4, "Kr–C": 16.2, "Molière": 27.1}, "nuclear_stopping": {"Ni on Os": {"energy_in_the_laboratory_eV": 131, "eV_Å²": {"r²SCAN": 191.0, "ZBL": 253.0}}, "Os on Ni": {"energy_in_the_laboratory_eV": 424, "eV_Å²": {"r²SCAN": 620.0, "ZBL": 820.0}}}}, {"energy_eV": 300, "area_Å²": {"r²SCAN": 2.69, "LDA": 2.67, "PBE0": 2.68, "ωB97M-V": 2.69, "ZBL": 3.33, "Kr–C": 3.02, "Molière": 3.42}, "formulas'_errors_in_%_of_r²SCAN's_area": {"ZBL": 24.1, "Kr–C": 12.3, "Molière": 27.5}, "nuclear_stopping": {"Ni on Os": {"energy_in_the_laboratory_eV": 393, "eV_Å²": {"r²SCAN": 380.0, "ZBL": 471.0}}, "Os on Ni": {"energy_in_the_laboratory_eV": 1272, "eV_Å²": {"r²SCAN": 1230.0, "ZBL": 1530.0}}}}, {"energy_eV": 1000, "area_Å²": {"r²SCAN": 1.58, "LDA": 1.58, "PBE0": 1.58, "ωB97M-V": 1.58, "ZBL": 1.85, "Kr–C": 1.7, "Molière": 2.0}, "formulas'_errors_in_%_of_r²SCAN's_area": {"ZBL": 16.9, "Kr–C": 7.4, "Molière": 26.4}, "nuclear_stopping": {"Ni on Os": {"energy_in_the_laboratory_eV": 1309, "eV_Å²": {"r²SCAN": 745.0, "ZBL": 870.0}}, "Os on Ni": {"energy_in_the_laboratory_eV": 4241, "eV_Å²": {"r²SCAN": 2410.0, "ZBL": 2820.0}}}}, {"energy_eV": 3000, "area_Å²": {"r²SCAN": 0.894, "LDA": 0.893, "PBE0": 0.894, "ωB97M-V": 0.894, "ZBL": 0.991, "Kr–C": 0.919, "Molière": 1.09}, "formulas'_errors_in_%_of_r²SCAN's_area": {"ZBL": 10.9, "Kr–C": 2.8, "Molière": 21.7}, "nuclear_stopping": {"Ni on Os": {"energy_in_the_laboratory_eV": 3926, "eV_Å²": {"r²SCAN": 1270.0, "ZBL": 1400.0}}, "Os on Ni": {"energy_in_the_laboratory_eV": 12723, "eV_Å²": {"r²SCAN": 4100.0, "ZBL": 4550.0}}}}]}, "electronic_states": {"about": "In r²SCAN. The screening is the energy as a share of the bare nuclei's repulsion. The spin is the excess of electrons with one spin over those with the other, or 2S. Where S² is well over S(S + 1), the determinant mixes several spin states, and its spin needn't be the true ground state's. Other methods' spins are given where their lowest configuration's differs. A dipole is positive if the second atom's end is. The next configuration's energy is over the lowest's, and is given only where one that was run lies within 1 eV. It has to differ in its numbers of σ, π, δ or φ electrons, or of doubly filled orbitals.", "values": [{"distance_Å": 0.35, "screening": 0.0862, "electrons": "36 σ, 44 π, 20 δ, 4 φ", "spin": 0, "S²": 0.0, "highest_filled_level_eV": -5.51, "dipole_D": -2.66, "spin_in_other_methods": {"Hartree–Fock": 2}, "starts_tried": 7}, {"distance_Å": 0.4, "screening": 0.0665, "electrons": "36 σ, 44 π, 20 δ, 4 φ", "spin": 0, "S²": 0.0, "highest_filled_level_eV": -5.61, "dipole_D": 0.73, "starts_tried": 7}, {"distance_Å": 0.45, "screening": 0.0522, "electrons": "36 σ, 44 π, 20 δ, 4 φ", "spin": 0, "S²": 0.0, "highest_filled_level_eV": -5.26, "dipole_D": 1.91, "next_configuration_eV": 0.63, "starts_tried": 8}, {"distance_Å": 0.5, "screening": 0.0417, "electrons": "37 σ, 43 π, 20 δ, 4 φ", "spin": 2, "S²": 2.01, "highest_filled_level_eV": -4.89, "dipole_D": 2.96, "spin_in_other_methods": {"PBE0": 0, "ωB97M-V": 0, "Hartree–Fock": 0}, "next_configuration_eV": 0.06, "starts_tried": 12}, {"distance_Å": 0.6, "screening": 0.0266, "electrons": "38 σ, 42 π, 20 δ, 4 φ", "spin": 2, "S²": 2.76, "highest_filled_level_eV": -4.76, "dipole_D": 0.71, "spin_in_other_methods": {"Hartree–Fock": 4}, "next_configuration_eV": 0.92, "starts_tried": 20}, {"distance_Å": 0.7, "screening": 0.0167, "electrons": "38 σ, 42 π, 20 δ, 4 φ", "spin": 2, "S²": 2.1, "highest_filled_level_eV": -5.09, "dipole_D": 1.4, "starts_tried": 26}, {"distance_Å": 0.8, "screening": 0.0107, "electrons": "38 σ, 42 π, 20 δ, 4 φ", "spin": 2, "S²": 2.1, "highest_filled_level_eV": -4.9, "dipole_D": 1.33, "starts_tried": 18}, {"distance_Å": 0.9, "screening": 0.00698, "electrons": "38 σ, 42 π, 20 δ, 4 φ", "spin": 2, "S²": 2.16, "highest_filled_level_eV": -4.81, "dipole_D": 1.26, "next_configuration_eV": 0.92, "starts_tried": 17}, {"distance_Å": 1.0, "screening": 0.00458, "electrons": "38 σ, 42 π, 20 δ, 4 φ", "spin": 2, "S²": 2.2, "highest_filled_level_eV": -4.68, "dipole_D": 1.24, "next_configuration_eV": 0.7, "starts_tried": 22}, {"distance_Å": 1.1, "screening": 0.003, "electrons": "38 σ, 42 π, 20 δ, 4 φ", "spin": 2, "S²": 2.2, "highest_filled_level_eV": -4.51, "dipole_D": 1.24, "next_configuration_eV": 0.51, "starts_tried": 22}, {"distance_Å": 1.2, "screening": 0.00194, "electrons": "38 σ, 42 π, 20 δ, 4 φ", "spin": 2, "S²": 2.17, "highest_filled_level_eV": -4.34, "dipole_D": 1.11, "next_configuration_eV": 0.4, "starts_tried": 45}, {"distance_Å": 1.3, "screening": 0.00123, "electrons": "38 σ, 42 π, 20 δ, 4 φ", "spin": 2, "S²": 2.11, "highest_filled_level_eV": -4.2, "dipole_D": 0.82, "next_configuration_eV": 0.38, "starts_tried": 46}, {"distance_Å": 1.4, "screening": 0.000762, "electrons": "38 σ, 42 π, 20 δ, 4 φ", "spin": 2, "S²": 2.06, "highest_filled_level_eV": -4.04, "dipole_D": 0.45, "spin_in_other_methods": {"Hartree–Fock": 4}, "next_configuration_eV": 0.02, "starts_tried": 44}, {"distance_Å": 1.5, "screening": 0.00043, "electrons": "39 σ, 42 π, 19 δ, 4 φ", "spin": 4, "S²": 6.02, "highest_filled_level_eV": -4.52, "dipole_D": 0.42, "spin_in_other_methods": {"LDA": 2, "PBE0": 2, "ωB97M-V": 2, "MP2": 0, "CCSD(T)": 2}, "next_configuration_eV": 0.41, "starts_tried": 35}, {"distance_Å": 1.6, "screening": 0.000201, "electrons": "39 σ, 42 π, 19 δ, 4 φ", "spin": 4, "S²": 6.02, "highest_filled_level_eV": -4.33, "dipole_D": 0.07, "spin_in_other_methods": {"Hartree–Fock": 6, "MP2": 2}, "next_configuration_eV": 0.79, "starts_tried": 35}, {"distance_Å": 1.8, "screening": -5.8e-05, "electrons": "39 σ, 42 π, 19 δ, 4 φ", "spin": 4, "S²": 6.03, "highest_filled_level_eV": -3.8, "dipole_D": -0.56, "spin_in_other_methods": {"Hartree–Fock": 6, "MP2": 2}, "next_configuration_eV": 0.36, "starts_tried": 46}, {"distance_Å": 2.0, "screening": -0.000163, "electrons": "39 σ, 42 π, 19 δ, 4 φ", "spin": 4, "S²": 6.06, "highest_filled_level_eV": -3.62, "dipole_D": -0.96, "spin_in_other_methods": {"Hartree–Fock": 6, "MP2": 6}, "next_configuration_eV": 0.12, "starts_tried": 44}]}, "convergence_with_the_basis": [{"distance_Å": 0.5, "r²SCAN_eV": {"double_zeta": 2592.0, "triple_zeta": 2552.7, "quadruple_zeta": 2548.8}, "triple_over_quadruple_in_%": 0.2}, {"distance_Å": 0.9, "r²SCAN_eV": {"double_zeta": 242.3, "triple_zeta": 237.6, "quadruple_zeta": 236.8}, "triple_over_quadruple_in_%": 0.4}, {"distance_Å": 1.3, "r²SCAN_eV": {"double_zeta": 29.82, "triple_zeta": 29.05, "quadruple_zeta": 28.8}, "triple_over_quadruple_in_%": 0.9}, {"distance_Å": 1.6, "r²SCAN_eV": {"double_zeta": 4.071, "triple_zeta": 3.853, "quadruple_zeta": 3.827}, "triple_over_quadruple_in_%": 0.7}], "against_VASP": {"about": "How close VASP's PAW files can come. These are other runs than those above: r²SCAN without spin and with Fermi smearing of 0.3 eV, for the pair and its atoms, so that both codes treat spin and occupations alike. The values are free energies. VASP had its PBE-made files, a cubic box of 11 Å and the stated cutoff. Its error is against PySCF with all electrons, and includes those of its frozen cores, its overlapping spheres, its cutoff and its box, and that of PySCF's basis. The box's reached 3.5% in tests with Cs, at 3 eV. VASP's error is given as a percentage only where the all-electron repulsion is over 3 eV. A null is a run that didn't converge or finish, as VASP's may not where its spheres overlap far.", "values": [{"distance_Å": 1.0, "all_electrons_eV": 138.6, "VASP_eV": {"Ni and Os at 400 eV": 70.27, "Ni_pv and Os_pv at 400 eV": 188.4, "Ni_sv_GW and Os_sv_GW at 900 eV": 180.6}, "error_in_%": {"Ni and Os at 400 eV": -49.3, "Ni_pv and Os_pv at 400 eV": 35.9, "Ni_sv_GW and Os_sv_GW at 900 eV": 30.3}}, {"distance_Å": 1.1, "all_electrons_eV": 81.56, "VASP_eV": {"Ni and Os at 400 eV": 43.27, "Ni_pv and Os_pv at 400 eV": 114.9, "Ni_sv_GW and Os_sv_GW at 900 eV": 102.1}, "error_in_%": {"Ni and Os at 400 eV": -46.9, "Ni_pv and Os_pv at 400 eV": 40.9, "Ni_sv_GW and Os_sv_GW at 900 eV": 25.2}}, {"distance_Å": 1.2, "all_electrons_eV": 47.43, "VASP_eV": {"Ni and Os at 400 eV": 26.96, "Ni_pv and Os_pv at 400 eV": 68.73, "Ni_sv_GW and Os_sv_GW at 900 eV": 56.57}, "error_in_%": {"Ni and Os at 400 eV": -43.1, "Ni_pv and Os_pv at 400 eV": 44.9, "Ni_sv_GW and Os_sv_GW at 900 eV": 19.3}}, {"distance_Å": 1.3, "all_electrons_eV": 26.88, "VASP_eV": {"Ni and Os at 400 eV": 16.95, "Ni_pv and Os_pv at 400 eV": 39.1, "Ni_sv_GW and Os_sv_GW at 900 eV": 30.67}, "error_in_%": {"Ni and Os at 400 eV": -36.9, "Ni_pv and Os_pv at 400 eV": 45.5, "Ni_sv_GW and Os_sv_GW at 900 eV": 14.1}}, {"distance_Å": 1.4, "all_electrons_eV": 14.45, "VASP_eV": {"Ni and Os at 400 eV": 10.21, "Ni_pv and Os_pv at 400 eV": 20.81, "Ni_sv_GW and Os_sv_GW at 900 eV": 16.05}, "error_in_%": {"Ni and Os at 400 eV": -29.4, "Ni_pv and Os_pv at 400 eV": 44.0, "Ni_sv_GW and Os_sv_GW at 900 eV": 11.1}}, {"distance_Å": 1.5, "all_electrons_eV": 6.861, "VASP_eV": {"Ni and Os at 400 eV": 5.286, "Ni_pv and Os_pv at 400 eV": 10.03, "Ni_sv_GW and Os_sv_GW at 900 eV": 7.613}, "error_in_%": {"Ni and Os at 400 eV": -22.9, "Ni_pv and Os_pv at 400 eV": 46.1, "Ni_sv_GW and Os_sv_GW at 900 eV": 11.0}}, {"distance_Å": 1.6, "all_electrons_eV": 2.187, "VASP_eV": {"Ni and Os at 400 eV": 1.675, "Ni_pv and Os_pv at 400 eV": 3.76, "Ni_sv_GW and Os_sv_GW at 900 eV": 2.572}}, {"distance_Å": 1.8, "all_electrons_eV": -2.413, "VASP_eV": {"Ni and Os at 400 eV": -2.446, "Ni_pv and Os_pv at 400 eV": -2.005, "Ni_sv_GW and Os_sv_GW at 900 eV": -2.304}}, {"distance_Å": 2.0, "all_electrons_eV": -3.848, "VASP_eV": {"Ni and Os at 400 eV": -3.81, "Ni_pv and Os_pv at 400 eV": -3.73, "Ni_sv_GW and Os_sv_GW at 900 eV": -3.81}}, {"distance_Å": 2.2, "all_electrons_eV": -3.928, "VASP_eV": {"Ni and Os at 400 eV": -3.88, "Ni_pv and Os_pv at 400 eV": -3.879, "Ni_sv_GW and Os_sv_GW at 900 eV": -3.904}}, {"distance_Å": 2.4, "all_electrons_eV": -3.492, "VASP_eV": {"Ni and Os at 400 eV": -3.447, "Ni_pv and Os_pv at 400 eV": -3.457, "Ni_sv_GW and Os_sv_GW at 900 eV": -3.471}}]}, "notes_on_the_results": {"doubts": ["The free Ni atom was run several times, for different pairs, and ended in determinants within 0.001 eV of each other, which differ in how its open shell is filled. Their highest filled levels run from -5.02 to -4.99 eV, so that level is unsure by 0.6%.", "At 1.6, 1.8, 2 Å a coupled-cluster amplitude is over 0.25, so one determinant describes the pair poorly, and MP2 and CCSD(T) are less sure there.", "At 1.4, 1.5 Å MP2 is over 1.5 eV and over 10% from CCSD(T), so its second order isn't enough there."]}, "run_times": ["a free atom's levels in PySCF, in r²SCAN and then Hartree–Fock, to choose its frozen core, 2 runs (1 atoms): 14 to 20 s each on 16 vCPUs (AMD EPYC).", "all-electron runs of a free atom in PySCF: a search of its configurations in r²SCAN, and then LDA, PBE0, ωB97M-V, Hartree–Fock, MP2 and CCSD(T), 2 runs (1 atoms): 80 to 340 s each on 16 vCPUs (AMD EPYC, Intel Xeon).", "all-electron runs of the pair at each distance in PySCF: a search of its configurations in r²SCAN, and then LDA, PBE0, ωB97M-V, Hartree–Fock, MP2 and CCSD(T) (2 atoms): 12,728 s on 32 vCPUs (AMD EPYC).", "a search of the pair's configurations, in all-electron Hartree–Fock in PySCF (2 atoms): 4,256 s on 32 vCPUs (AMD EPYC).", "all-electron runs of a free atom in PySCF, from each high-spin filling of its s and d orbitals: r²SCAN, LDA, PBE0, ωB97M-V, Hartree–Fock, MP2 and CCSD(T), 2 runs (1 atoms): 100 to 631 s each on 16 vCPUs (AMD EPYC).", "all-electron r²SCAN single points without spin in PySCF, of the pair and its atoms (2 atoms): 367 s on 16 vCPUs (AMD EPYC)."]}